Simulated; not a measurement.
{"formula": "Mg3RuRh2Ga3", "space_group": "P-62m", "property": "Mössbauer parameters", "of": {"nucleus": "99Ru"}, "method": {"name": "r²SCAN", "program": "dft", "known_error": "In our tests its isomer shifts missed 11 measured ones by 0.06 mm/s on average, of a range of 1.9."}, "notes": ["The parameters are for atoms at rest. Velocities are for the γ ray of 89.4 keV. The coupling is eQVzz, for the excited level's tabulated quadrupole moment Q of +231 mb (Stone, IAEA, INDC(NDS)-0833, 2021).", "The isomer shift is against Ru metal, from the density at the nucleus by a straight line that is fitted to the measured shifts of 11 sites. Four of those are complex ions, which we calculated in salts of our own choice. We haven't compared this nucleus's calculated couplings with measured ones."], "structure": {"cell": {"a": 7.224, "c": 3.084}, "sites": [["Mg", "3f", 0.3845, 0, 0], ["Ru", "1a", 0, 0, 0], ["Rh", "2d", "1/3", "2/3", 0.5], ["Ga", "3g", 0.7164, 0, 0.5]], "relaxed_in": "r²SCAN", "starting_structure": "a calculated one from the Alexandria database"}, "values": {"sites": {"Ru": {"isomer_shift_mm_per_s": -0.37, "quadrupole_coupling_mm_per_s": -0.41, "Vzz_1e21_V_per_m2": -5.35, "asymmetry": 0, "Vzz_axis": "along c"}}}, "ground_state": {"method": "r²SCAN", "program": "dft", "energy_above_hull_meV_per_atom": 72, "magnetic_order": "none"}, "notes_on_the_results": {"notes": ["By Löwdin's projections, Ru's d orbitals hold 7.74 electrons, and dxy + dx²−y² − (dxz + dyz)/2 − dz² is +0.16, with z along the axis of Vzz. These counts move charge from anions to cations, so they compare only between sites with like neighbours, and to about 0.03 electron. A positive imbalance makes Vzz more positive, but uneven p orbitals, which aren't counted, often outweigh it."]}, "run_times": {"this_property": ["r²SCAN single point with electric field gradients (9 atoms, 3,744 k-points): 20 s on 16 vCPUs (AMD EPYC).", "r²SCAN single point with electric field gradients (9 atoms, 1,701 k-points): 37 s on 4 vCPUs (AMD EPYC).", "r²SCAN single point (9 atoms, 784 k-points): 33 s on 4 vCPUs (AMD EPYC).", "Together these used 10 vCPU-minutes."]}}